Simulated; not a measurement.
{"formula": "C15H18O3", "space_group": "C2", "property": "spin–orbit splittings at the band edges", "method": {"name": "r²SCAN with spin–orbit coupling", "program": "dft", "known_error": "In our tests on 11 semiconductors with no atom heavier than tellurium, r²SCAN's split-off energies were typically 5% under the measured ones (in Carrier and Wei, arXiv:cond-mat/0403409), while its gaps are usually too narrow, and its spin splittings have had only one test against measurement (Sakano et al., arXiv:1205.3005)."}, "notes": ["The bands, and so the gap, were made self-consistent with spin–orbit coupling, with no atom moved.", "Coordinates of k are in the reciprocal axes of the conventional cell.", "The remaining notes are on the crystal's structure and ground state.", "In a crystal of molecules, the gap in r²SCAN+rVV10 was typically 35 to 45% narrower than by G₀W₀ in our tests."], "values": {"r²SCAN_gap_without_the_coupling_eV": 2.24, "r²SCAN_gap_with_the_coupling_eV": 2.24, "valence_top_at": "zone-boundary point k = (0, 0, 0.5)", "conduction_bottom_at": "zone-boundary point k = (1, 0, −0.5)", "valence_spin_splitting_meV": 0, "valence_spin_splitting_coefficient_α_eV_Å": "under 0.05", "conduction_spin_splitting_meV": 0, "conduction_spin_splitting_coefficient_α_eV_Å": "under 0.05"}, "structure": {"cell": {"a": 15.551, "b": 7.185, "c": 10.956, "beta": 103.61}, "sites": [["C", "4c", 0.0286, 0, 0.1848], ["C", "4c", 0.0396, 0.7676, 0.3582], ["C", "4c", 0.0563, 0.8027, 0.2265], ["C", "4c", 0.1209, 0.3537, 0.005], ["C", "4c", 0.1272, 0.8023, 0.445], ["C", "4c", 0.1329, 0.3916, 0.7271], ["C", "4c", 0.1425, 0.3663, 0.5956], ["C", "4c", 0.1573, 0.7692, 0.2473], ["C", "4c", 0.1926, 0.3254, 0.961], ["C", "4c", 0.1942, 0.808, 0.3862], ["C", "4c", 0.1981, 0.3306, 0.406], ["C", "4c", 0.2023, 0.2997, 0.8293], ["C", "4c", 0.2036, 0.8699, 0.1609], ["C", "4c", 0.2133, 0.3341, 0.547], ["C", "4c", 0.2172, 0.8248, 0.9568], ["H", "4c", 0.0137, 0.8551, 0.6237], ["H", "4c", 0.0187, 0.6227, 0.3645], ["H", "4c", 0.0428, 0.0139, 0.8255], ["H", "4c", 0.0396, 0.7249, 0.9167], ["H", "4c", 0.0441, 0.0334, 0.0953], ["H", "4c", 0.0621, 0.0997, 0.2553], ["H", "4c", 0.0556, 0.365, 0.9432], ["H", "4c", 0.0677, 0.3385, 0.7323], ["H", "4c", 0.0806, 0.387, 0.5261], ["H", "4c", 0.1268, 0.372, 0.1048], ["H", "4c", 0.1356, 0.8153, 0.5455], ["H", "4c", 0.1309, 0.5409, 0.7479], ["H", "4c", 0.129, 0.3598, 0.3615], ["H", "4c", 0.1649, 0.62, 0.2308], ["H", "4c", 0.2024, 0.1493, 0.8103], ["H", "4c", 0.2034, 0.0213, 0.1737], ["H", "4c", 0.2162, 0.1955, 0.3734], ["H", "4c", 0.2389, 0.4345, 0.3737], ["O", "4c", 0.0128, 0.67, 0.1365], ["O", "4c", 0.1578, 0.8352, 0.0292], ["O", "4c", 0.1939, 0.8175, 0.8434]], "relaxed_in": "r²SCAN+rVV10", "starting_structure": "a measured one from the Crystallography Open Database"}, "ground_state": {"method": "r²SCAN+rVV10", "program": "dft", "energy_above_hull_meV_per_atom": 182, "magnetic_order": "none"}, "notes_on_the_results": {"notes": ["Without the coupling, neither edge is a threefold level that lies clear of the other bands, so no split-off energy is given.", "Spins at the valence edge: the band's two branches lie within 1 meV of each other. Near the zone-boundary point k = (0, 0, 0.5) they have no splitting that is linear in k, or one with a coefficient under 0.05 eV Å.", "Spins at the conduction edge: the band's two branches lie within 1 meV of each other. Near the zone-boundary point k = (1, 0, −0.5) they have no splitting that is linear in k, or one with a coefficient under 0.05 eV Å."]}, "run_times": {"this_property": ["r²SCAN single point, 2 runs (72 atoms): 21 s (24 k-points) and 29 s (72 k-points) on 16 vCPUs (Intel Xeon).", "r²SCAN single point with band energies, 2 runs (72 atoms, 24 k-points): 47 s (bands at 62 k-points) and 48 s (bands at 21 k-points) on 16 vCPUs (Intel Xeon).", "r²SCAN+SOC single point with band energies (72 atoms, 24 k-points, with a search for the band edges over many further k-points): 63 s on 16 vCPUs (AMD EPYC).", "Together these used 55 vCPU-minutes."]}}